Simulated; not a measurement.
{"step": "Ir(EtCp)(chd)* + O* → Ir(cyclo[C(CHCH3)CHCHCHCH])(chd)* + OH*", "abbreviations": {"EtCp": "ethylcyclopentadienyl, C7H9", "chd": "1,3-cyclohexadiene, C6H8"}, "face": "Ir(211)", "about": "Part of a network of reactions for the thermal atomic layer deposition of Ir on itself. The slab was cut from the crystal at rev-vdW-DF2's lattice (a = 3.859 Å), and is 8.5 Å thick, with its lowest 50% of atoms held. It has (111) terraces three atoms wide, between (100) steps. In rev-vdW-DF2's tests of this slab with Cl, CO and an adatom, a finer k-mesh than the energies' moved an energy of adsorption by up to 0.008 eV (0.4%), a wider cell (where the site was the same) by 0.009 eV (0.5%), and more held layers by 0.02 eV (1.2%), where the percentages are of those energies' mean size.", "method": "Plane-wave PAW DFT in our DFT code. rev-vdW-DF2 made the structures and vibrations, from starts that learned potentials proposed, and r²SCAN+rVV10, optB88-vdW and RPBE are single points on those structures. optB88-vdW is close kin to rev-vdW-DF2, so their agreement shows little, and RPBE has no dispersion, so it binds large fragments too weakly. A star marks what is adsorbed. Each fragment is alone in its cell on a clean face, where a film that grows is crowded and rough. Energies are electronic, with no zero-point energy unless they say so. The slab is Ir120, with its lowest 60 atoms held, in a cell of 1.82 nm² by 27.5 Å, with a dipole correction. Its k-mesh is 2×2 shifted for structures and 2×2 shifted for energies, which are extrapolated from a Gaussian smearing of 0.2 eV. Each energy had a search for lower electronic states. rev-vdW-DF2's also tested for a magnet, and the other methods have spin only where it found one. Wavenumbers are with the slab held still, so by the reduced mass the stretch of a bond to one of its atoms is too low, by up to about half where that atom is much the lighter. Reactants and products are each at their lowest found, and apart, from runs that aren't among those timed here. For a metal complex that any cycle doses, a whole silane, H2, O2, O3 and N2O, that is only among the forms in which it lands from the gas. Atoms count as bonded within 1.22 times the sum of their covalent radii plus 0.1 Å, and hollows of different stacking aren't told apart.", "search": "The learned potential PET-MAD began 18 scans and 40 guesses with the bonds half made, and refined the lowest, which it also tried at 24 other places. Another learned potential climbed from 32 copies of the lowest tops. DFT tried 2 of the lowest paths, and a lower one may exist. Moves between sites and conformers are taken to be faster than the step. One calculator jumped between all these structures, which is the likely cause of any warning on its trajectory's energy.", "known_errors": ["Against 15 barriers of small molecules on Ru, Rh, Ir and NiAl, derived from measurements (three are those of functionals that match molecular beams, one of them RPBE), the mean absolute error was 0.41 eV (46% of the mean size) in rev-vdW-DF2, 0.50 (55%) in r²SCAN+rVV10, 0.35 (39%) in optB88-vdW and 0.16 (18%) in RPBE. On average rev-vdW-DF2 put the 7 from the gas 0.56 eV (77%) too low, the 5 splittings on the surface 0.29 eV (31%) too low and the 3 recombinations 0.28 eV (22%) too high. In rev-vdW-DF2, 29 differences between them of over 0.2 eV (0.87 on average) were 58% off, and 86% had the right sign. So rev-vdW-DF2 missed our pass mark (0.2 eV and 25%, with differences under 50% off and 85% right in sign). RPBE met it. Trends between faces are barely tested. No measured case had a halogen, a precursor or a large ligand, or was on Mo or a silicide.", "In all 26 whole reactions that were checked against tabulated enthalpies (of metal halides, carbonyls and RuO₄), all four methods put the way from the gaseous precursor to the film too far uphill, by a mean 1.6 to 1.9 eV a molecule (47% to 57% of the mean size). Their spread doesn't show this error, and how it's shared among the steps is unknown.", "A random 162 steps were searched again on PET-MAD alone, about three times as hard and from another seed. In rev-vdW-DF2 its top was over 0.1 eV lower (about 14% of a typical barrier) in 24, and that much higher in 11. Only 10 of the lower ones were converged saddles that lead to the products, and those were at most 0.5 eV lower.", "As a test of the program alone, VASP made r²SCAN+rVV10 single points on the same structures for 1099 steps of smaller fragments without spin. Its barriers differed from our DFT code's by a mean 0.004 eV (0.6% of their mean size), and by at most 0.03."], "outcome": "The top is a saddle that was converged on DFT's forces, with a negative curvature along its mode. DFT relaxations from its two sides gave the structures before and after it. Those could stop at 0.05 eV/Å, so either may be a shelf and no true minimum.", "top_above_the_reactants_eV": {"rev-vdW-DF2": 1.95, "r²SCAN+rVV10": 2.07, "optB88-vdW": 2.03, "RPBE": 2.03, "range": "0.12 eV, 6% of their mean size (0.12 eV without RPBE)"}, "reaction_energy_eV": {"rev-vdW-DF2": -1.04, "r²SCAN+rVV10": -1.22, "optB88-vdW": -1.03, "RPBE": -0.84, "range": "0.38 eV, 37% of their mean size (0.19 eV without RPBE)", "signs": "agree"}, "rates": {"about": "By transition-state theory, at kT/h over the highest in free energy of the top and the two sides, with no tunnelling, diffusion or count of equivalent paths. Where two fragments meet, a constant is per site, and is to be multiplied by both coverages. The adsorbate's atoms vibrate harmonically on a rigid slab, with imaginary modes and those under 50 cm⁻¹ raised to that, which understates the entropy of what is loosely bound.", "°C": [200, 300, 400], "forward": {"rev-vdW-DF2_zero_point_change_to_the_top_eV": -0.18, "rev-vdW-DF2_prefactor_over_the_top_at_300_°C_per_s": "4.5e+12", "log10_rate_constant_per_s": {"rev-vdW-DF2": [-6.3, -3.0, -0.6], "r²SCAN+rVV10": [-7.5, -4.0, -1.4], "optB88-vdW": [-7.1, -3.6, -1.2], "RPBE": [-7.2, -3.6, -1.2], "range": [1.2, 1.0, 0.8], "range_without_RPBE": [1.2, 1.0, 0.8]}}, "backward": {"rev-vdW-DF2_zero_point_change_to_the_top_eV": -0.2, "rev-vdW-DF2_prefactor_over_the_top_at_300_°C_per_s": "8.1e+12", "log10_rate_constant_per_s": {"rev-vdW-DF2": [-17.0, -11.7, -8.0], "r²SCAN+rVV10": [-20.0, -14.3, -10.2], "optB88-vdW": [-17.6, -12.3, -8.5], "RPBE": [-15.6, -10.6, -7.1], "range": [4.4, 3.7, 3.1], "range_without_RPBE": [3.0, 2.6, 2.2]}}}, "in_rev-vdW-DF2": {"apart": {"Ir(EtCp)(chd)*": "Ir to 5 Ir; C to 1 Ir (×5)", "O*": "O to 2 Ir", "Ir(cyclo[C(CHCH3)CHCHCHCH])(chd)*": "Ir to 5 Ir; C to 1 Ir (×6); C to 2 Ir", "OH*": "O to 2 Ir"}, "along_the_path": {"before": {"eV_against_the_top_on_the_structures_mesh": -1.62, "parting_C6–H7_Å": 1.1, "forming_H7–O32_Å": 2.76, "bonded": "Ir to 5 Ir; C to 1 Ir (×5); H to 1 Ir; O to 2 Ir"}, "top": {"eV_against_the_top_on_the_structures_mesh": 0.0, "parting_C6–H7_Å": 1.44, "forming_H7–O32_Å": 1.15, "bonded": "Ir to 5 Ir; C to 1 Ir (×5); O to 1 Ir"}, "after": {"eV_against_the_top_on_the_structures_mesh": -1.81, "parting_C6–H7_Å": 4.05, "forming_H7–O32_Å": 0.98, "bonded": "Ir to 5 Ir; C to 1 Ir (×6); O to 1 Ir"}}, "at_the_top": {"bonds_to_the_slab_Å": {"Ir1–Ir(s)": [2.63, 2.66, 2.74, 2.77, 2.81], "C9–Ir(s)": [2.16], "C10–Ir(s)": [2.24], "C14–Ir(s)": [2.12], "C16–Ir(s)": [2.3], "C30–Ir(s)": [2.11], "O32–Ir(s)": [1.85]}, "own_bonds_Å": {"C2–C6": 1.5, "C6–C9": 1.44, "C9–C10": 1.5, "Ir1–C12": 2.16, "C10–C12": 1.5, "C12–C14": 1.53, "C9–C16": 1.48, "C14–C16": 1.51, "Ir1–C18": 2.28, "Ir1–C20": 2.15, "C18–C20": 1.43, "Ir1–C22": 2.26, "C20–C22": 1.43, "C22–C24": 1.52, "C24–C27": 1.54, "C18–C30": 1.49, "C27–C30": 1.53, "C30–H31": 1.16, "H7–O32": 1.15}, "bader_charge_e": -0.63, "bader_charges_e": {"Ir1": 0.27, "C2": 0.03, "C6": -0.09, "C9": -0.09, "C10": -0.09, "C12": -0.08, "C14": -0.08, "C16": -0.16, "C18": -0.07, "C20": -0.09, "C22": -0.08, "C24": 0.04, "C27": 0.05, "C30": -0.14, "O32": -0.82}, "work_function_eV": {"clean": 5.53, "with_it": 4.49}, "d_band_centre_of_the_bonded_atoms_when_clean_eV": -2.08, "largest_move_of_a_slab_atom_Å": 0.3, "wavenumbers_cm-1": "1164i 64 77 85 92 103 118 125 139 149 167 176 203 218 256 262 287 312 324 343 369 404 429 459 482 516 525 549 584 625 635 686 726 734 757 815 827 830 847 877 880 889 904 919 926 937 954 965 979 987 1001 1014 1041 1055 1064 1073 1093 1113 1128 1141 1149 1162 1181 1189 1206 1220 1241 1248 1274 1302 1305 1330 1356 1385 1386 1400 1418 1425 1431 1437 2277 2865 2889 2891 2903 2903 2931 2959 2967 2992 3005 3019 3028 3048 3051 3081", "structure_Å": "Ir1 0.00 0.00 0.97; C2 6.24 -0.28 3.35; H3 6.89 0.44 3.87; H4 6.77 -0.62 2.45; H5 6.13 -1.15 4.03; C6 4.91 0.33 3.01; H7 5.09 1.60 2.36; H8 4.39 0.83 3.84; C9 4.04 -0.29 2.06; C10 2.66 0.24 1.77; H11 2.43 1.18 2.29; C12 1.72 -0.92 1.90; H13 1.43 -1.12 2.95; C14 2.56 -2.09 1.41; H15 2.24 -3.08 1.75; C16 3.99 -1.73 1.72; H17 4.65 -2.43 2.26; C18 -0.63 1.89 2.08; H19 0.02 2.74 1.85; C20 -0.17 0.85 2.94; H21 0.79 0.92 3.46; C22 -1.00 -0.31 2.97; H23 -0.60 -1.21 3.46; C24 -2.50 -0.14 3.09; H25 -2.80 -0.49 4.10; H26 -3.04 -0.78 2.37; C27 -2.93 1.33 2.92; H28 -4.00 1.41 2.69; H29 -2.75 1.86 3.88; C30 -2.10 2.03 1.84; H31 -2.36 3.16 1.87; O32 4.94 2.60 1.81; Ir(s) -0.08 1.45 -1.35; Ir(s) 0.45 -1.24 -1.31; Ir(s) 2.37 0.59 -0.43; Ir(s) -2.40 1.01 0.03; Ir(s) -1.80 -1.70 0.02; Ir(s) 4.82 -0.40 0.05; Ir(s) 2.86 -2.16 -0.70; Ir(s) 4.28 2.41 0.09"}}, "notes": ["Whatever has over nine atoms other than H is in a wider cell than the rest. Each energy is taken against its own cell's clean slab."], "doubts": ["Some of these results are doubtful; see the notes after them."], "notes_on_the_results": {"doubts": ["Ir(EtCp)(chd)* has a ring that lies on the slab, and holds its Ir by only one carbon, so it's well on the way to splitting.", "Ir(cyclo[C(CHCH3)CHCHCHCH])(chd)* has a ring that lies on the slab, and holds its Ir by only one carbon, so it's well on the way to splitting."]}, "run_times": ["a search for a fragment's poses with the learned potential PET-MAD (151 atoms): 2,101 s on 16 vCPUs (AMD EPYC).", "a search for a step's saddles with the learned potential PET-MAD (152 atoms): 2,896 s on 16 vCPUs (Intel Xeon).", "rev-vdW-DF2 search for a saddle and its ends in our DFT code, with the learned potential PET-MAD choosing the steps (152 atoms): 3,425 s on 16 vCPUs (AMD EPYC).", "rev-vdW-DF2 relaxation of a slab in our DFT code (120 atoms): 117 s on 16 vCPUs (AMD EPYC).", "rev-vdW-DF2 single point on a slab in our DFT code, with a search for lower electronic states, 3 runs (120 to 152 atoms): 104 to 2,018 s each on 16 vCPUs (AMD EPYC, Intel Xeon).", "r²SCAN+rVV10 single point on a slab in our DFT code, with a search for lower electronic states, 2 runs (120 to 152 atoms): 311 to 419 s each on 16 vCPUs (AMD EPYC, Intel Xeon).", "optB88-vdW single point on a slab in our DFT code, with a search for lower electronic states, 2 runs (120 to 152 atoms): 120 to 147 s each on 16 vCPUs (AMD EPYC, Intel Xeon).", "RPBE single point on a slab in our DFT code, with a search for lower electronic states, 2 runs (120 to 152 atoms): 76 to 135 s each on 16 vCPUs (AMD EPYC, Intel Xeon).", "searches for saddles and their ends with a learned potential, and not DFT (152 atoms): 23 s on one shared H100.", "rev-vdW-DF2 force constants of an adsorbate by finite differences in our DFT code, 6 runs (152 atoms): 1,598 to 5,992 s each on 16 vCPUs (AMD EPYC, Intel Xeon)."]}